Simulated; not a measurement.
{"material": "TiC on O-terminated diamond(111)", "family": "contacts to diamond", "design": {"semiconductor": "diamond", "face": "(111)", "contact": "TiC", "termination": "O"}, "name": "TiC on O-terminated diamond(111)", "semiconductor": "diamond", "semiconductor_face": "(111)", "contact": "TiC", "contact_structure": "rock salt", "contact_space_group": "Fm-3m", "spin": "none, so any magnetic order is left out", "terminating_element": "O", "segregated_element": null, "method": "Periodic cells of alternating semiconductor and contact, each with two interfaces and its own orientation of the contact, which takes the strain. The learned potential PET-MAD chose each cell's endings and arrangement. Our DFT code then relaxed all but the semiconductor's middle in r²SCAN (PAW, 480 eV). A barrier joins r²SCAN's Fermi level to the bulk's HSE06 band edges through the electrostatic potential in that middle, with spin–orbit coupling in the valence edge. It and the interface energy are means of the cell's two interfaces. The interface energy is against the bulk semiconductor and the strained contact, whose strain energy is the learned potential's, at the chemical potentials given, which are in the middle of any range that is left free, and against the pure element for any added atoms. That with no reservoir has each cell at the potentials that favour it least, of those that the two crystals allow. A relaxation has settled once its forces are under 0.12 eV/Å and the next step promises under 0.03 eV, or once they are under 0.35 eV/Å and two steps have gained under 0.03 eV.", "check_against_measurements": {"summary": "This method failed its comparison with measurements on such contacts. Against published hole barriers of 38 contacts on bare or terminated diamond, it was 0.62 eV off (root mean square), and 0.31 eV too high on average. The difference between two contacts or terminations was 0.66 eV off, which ties with the 0.67 eV of predicting none. Compounds and interface energies are unchecked. That comparison came before terminated faces were made to keep their order, and a rerun of most of those cases was no better. The calculated gap is 5.30 eV, against a measured 5.47 (as quoted by Baumann and Nemanich, Journal of Applied Physics 83, 2072, 1998). So these values are this method's, and aren't known to be a real contact's.", "properties": {}}, "notes": ["with one cell, the barrier is that of the arrangement found, and another search could give a different one", "the interface energy includes the added atoms' binding, against their own gas or crystal, so it can be negative", "every interface is clean and at 0 K; the search lets the outer 3 to 4 Å of each crystal mix, which for a reactive metal can take up most or all of the contact, as that may be only 11 Å thick", "the search is short and can miss the lowest arrangement, and the barriers have no image lowering or band bending", "the k-mesh is shifted to leave out the zone's centre, so states at a band's very edge aren't sampled; a negative barrier means that the Fermi level lies in the band, and its size is rough", "VASP supplied the band edges' small steps from the k-mesh to the true extrema, and the spin–orbit shift", "each face has one terminating atom for each of its outer atoms, and the search favoured arrangements that keep that layer on it under the contact"], "electron_barrier_eV": 3.54, "hole_barrier_eV": 1.76, "hse06_band_gap_eV": 5.3, "interface_energy_J_per_m2": -2.97, "interface_energy_with_no_reservoir_J_per_m2": -2.97, "values_are": "means over the cells", "cells_without_a_result": 0, "barrier_standard_error_eV": 0.52, "barrier_standard_error_is": "from the 0.52 eV by which such a contact's cells usually scatter", "chemical_potentials_against_the_elements_eV": {"C": 0.0, "Ti": -2.09}, "cells": [{"contact_face": "(100)", "contact_strains_percent": [0.8, -3.0], "area_angstrom2": 27.4, "formula": "C119O10Ti21", "electron_barrier_eV": 3.54, "hole_barrier_eV": 1.76, "interface_energy_J_per_m2": -2.97, "rough_electron_barriers_at_the_semiconductors_upper_and_lower_faces_from_the_field_in_its_middle_eV": [3.74, 3.33], "k_mesh": [6, 4, 1], "largest_force_eV_per_angstrom": 0.315, "relaxation_settled": true, "thickest_mixed_layer_angstrom": 0.0, "contact_atoms": 40, "contact_atoms_over_3.6_angstrom_from_the_semiconductors": 33, "structure_from_the_learned_potential": {"lattice_angstrom": [[0.0, 4.361, 0.0], [-6.294, -2.18, 0.0], [-0.592, -0.609, 38.21]], "species": ["C", "C", "Ti", "Ti", "Ti", "C", "C", "C", "C", "Ti", "Ti", "Ti", "O", "O", "O", "O", "O", "C", "C", "C", "C", "C", "C", "C", "C", "C", "C", "C", "C", "C", "C", "C", "C", "C", "C", "C", "C", "C", "C", "C", "C", "C", "C", "C", "C", "C", "C", "C", "C", "C", "C", "C", "C", "C", "C", "C", "C", "C", "C", "C", "C", "C", "C", "C", "C", "C", "C", "C", "C", "C", "C", "C", "C", "C", "C", "C", "C", "C", "C", "C", "C", "C", "C", "C", "C", "C", "C", "C", "C", "C", "C", "C", "C", "C", "C", "C", "C", "C", "C", "C", "C", "C", "C", "C", "C", "C", "C", "C", "C", "C", "C", "C", "C", "C", "C", "C", "C", "O", "O", "O", "O", "O", "Ti", "Ti", "Ti", "C", "C", "C", "C", "Ti", "Ti", "Ti", "Ti", "Ti", "Ti", "C", "C", "C", "Ti", "Ti", "Ti", "C", "C", "C", "Ti", "Ti", "Ti", "C", "C", "C"], "cartesian_positions_angstrom": [[-3.715, 2.51, -16.072], [-1.618, 0.32, -16.01], [-1.646, 2.504, -15.998], [-3.711, 0.322, -15.99], [-5.788, -1.879, -15.901], [-5.798, 0.269, -15.318], [-3.616, 2.329, -14.686], [-1.347, -0.001, -14.619], [-0.34, 3.204, -14.326], [-0.228, 1.35, -13.25], [-4.787, 1.375, -13.216], [-2.37, 3.142, -13.15], [-5.076, -0.034, -11.968], [-6.257, 2.149, -11.931], [-3.73, 2.229, -11.917], [-1.287, 2.168, -11.894], [-2.526, 0.06, -11.892], [-5.046, -0.008, -10.553], [-6.282, 2.175, -10.536], [-3.766, 2.192, -10.523], [-2.52, 0.013, -10.514], [-1.269, 2.178, -10.499], [-3.781, 0.729, -10.02], [-5.034, -1.452, -10.015], [-6.296, 0.726, -10.015], [-1.253, 0.724, -10.002], [-2.519, 2.916, -9.995], [-3.784, 0.733, -8.473], [-1.256, 0.721, -8.464], [-5.035, -1.451, -8.47], [-6.29, 0.728, -8.469], [-2.522, 2.909, -8.463], [-2.518, 1.454, -7.955], [-3.78, -0.721, -7.958], [-1.259, 3.629, -7.951], [-5.036, 1.458, -7.955], [-6.294, -0.726, -7.958], [-1.259, 3.635, -6.413], [-2.519, 1.454, -6.415], [-3.776, -0.726, -6.418], [-6.292, -0.725, -6.419], [-5.034, 1.456, -6.415], [-3.776, 2.182, -5.903], [-2.518, 0.002, -5.901], [-5.034, 0.001, -5.904], [-1.257, 2.18, -5.907], [-6.293, 2.183, -5.902], [-5.034, 0.004, -4.365], [-3.777, 2.178, -4.363], [-2.513, 0.001, -4.362], [-6.289, -2.182, -4.361], [-1.261, 2.18, -4.368], [-5.032, -1.449, -3.851], [-2.518, 2.908, -3.853], [-3.773, 0.724, -3.851], [-0.002, 2.904, -3.852], [-1.254, 0.728, -3.852], [-5.036, -1.454, -2.313], [-2.518, 2.907, -2.313], [-3.777, 0.727, -2.313], [0.0, 2.907, -2.313], [-1.259, 0.727, -2.313], [-3.777, -0.727, -1.799], [-1.259, 3.634, -1.799], [-2.518, 1.454, -1.799], [-5.036, 1.454, -1.799], [0.0, 1.454, -1.799], [-3.777, -0.727, -0.257], [-1.259, 3.634, -0.257], [-2.518, 1.454, -0.257], [-5.036, 1.454, -0.257], [0.0, 1.454, -0.257], [-2.518, 0.0, 0.257], [0.0, 4.361, 0.257], [-1.259, 2.18, 0.257], [-3.777, 2.18, 0.257], [-5.036, 0.0, 0.257], [-2.518, 0.0, 1.799], [0.0, 4.361, 1.799], [-1.259, 2.18, 1.799], [-3.777, 2.18, 1.799], [-5.036, 0.0, 1.799], [-1.259, 0.727, 2.313], [-5.036, -1.454, 2.313], [0.0, 2.907, 2.313], [-2.518, 2.907, 2.313], [-3.777, 0.727, 2.313], [-1.259, 0.722, 3.854], [-5.038, -1.452, 3.852], [0.001, 2.909, 3.851], [-2.52, 2.904, 3.85], [-3.778, 0.728, 3.851], [-5.035, 1.456, 4.365], [-3.775, -0.724, 4.363], [-0.002, 1.457, 4.367], [-1.262, 3.627, 4.364], [-2.517, 1.451, 4.368], [-5.035, 1.457, 5.901], [-1.255, 3.627, 5.904], [-3.775, -0.728, 5.902], [-6.297, -0.726, 5.906], [-2.518, 1.445, 5.91], [-3.775, 2.182, 6.418], [-5.036, 0.002, 6.416], [-0.006, 4.362, 6.418], [-2.508, -0.011, 6.425], [-1.263, 2.173, 6.427], [-3.778, 2.179, 7.949], [-5.036, 0.005, 7.953], [-6.302, 2.179, 7.95], [-2.509, -0.004, 7.97], [-1.262, 2.178, 7.979], [-5.051, -1.458, 8.453], [-3.754, 0.727, 8.458], [-6.294, 0.736, 8.48], [-2.529, 2.897, 8.493], [-1.252, 0.728, 8.512], [-5.095, -1.468, 9.825], [-3.692, 0.722, 9.824], [-6.288, 0.773, 9.867], [-2.559, 2.848, 9.896], [-1.229, 0.723, 9.936], [-6.242, -0.468, 11.177], [-2.417, -0.204, 11.198], [-4.231, 1.925, 11.272], [-4.33, -0.292, 11.632], [-2.183, -0.292, 13.479], [-0.136, 1.891, 13.485], [-4.307, 1.893, 13.54], [-4.309, -0.283, 13.627], [-2.193, 1.893, 13.642], [-0.123, 4.066, 13.646], [-4.306, 1.894, 15.73], [-2.212, -0.288, 15.744], [-0.11, 1.89, 15.747], [-2.207, 1.891, 15.722], [-0.114, 4.069, 15.72], [-4.309, -0.29, 15.759], [-4.294, -0.287, 17.926], [-2.224, 1.892, 17.919], [-0.108, 4.073, 17.922], [-2.209, -0.291, 17.915], [-0.111, 1.89, 17.937], [-4.307, 1.891, 17.913], [-4.321, 1.893, 20.098], [-2.185, -0.294, 20.11], [-0.119, 1.891, 20.015], [-2.192, 1.886, 20.117], [-0.11, 4.071, 20.131], [-4.328, -0.286, 20.153]]}, "structure_relaxed_in_r2scan": {"lattice_angstrom": [[0.0, 4.361, 0.0], [-6.294, -2.18, 0.0], [-0.457, -0.675, 38.199]], "species": ["C", "C", "Ti", "Ti", "Ti", "C", "C", "C", "C", "Ti", "Ti", "Ti", "O", "O", "O", "O", "O", "C", "C", "C", "C", "C", "C", "C", "C", "C", "C", "C", "C", "C", "C", "C", "C", "C", "C", "C", "C", "C", "C", "C", "C", "C", "C", "C", "C", "C", "C", "C", "C", "C", "C", "C", "C", "C", "C", "C", "C", "C", "C", "C", "C", "C", "C", "C", "C", "C", "C", "C", "C", "C", "C", "C", "C", "C", "C", "C", "C", "C", "C", "C", "C", "C", "C", "C", "C", "C", "C", "C", "C", "C", "C", "C", "C", "C", "C", "C", "C", "C", "C", "C", "C", "C", "C", "C", "C", "C", "C", "C", "C", "C", "C", "C", "C", "C", "C", "C", "C", "O", "O", "O", "O", "O", "Ti", "Ti", "Ti", "C", "C", "C", "C", "Ti", "Ti", "Ti", "Ti", "Ti", "Ti", "C", "C", "C", "Ti", "Ti", "Ti", "C", "C", "C", "Ti", "Ti", "Ti", "C", "C", "C"], "cartesian_positions_angstrom": [[-3.864, 2.585, -16.069], [-1.785, 0.387, -16.011], [-1.794, 2.564, -15.972], [-3.859, 0.399, -16.003], [-5.944, -1.807, -15.958], [-5.924, 0.345, -15.273], [-3.7, 2.381, -14.689], [-1.492, 0.072, -14.627], [-0.412, 3.356, -14.314], [-0.244, 1.361, -13.331], [-4.862, 1.372, -13.208], [-2.394, 3.12, -13.152], [-5.049, -0.047, -11.969], [-6.261, 2.161, -11.938], [-3.734, 2.204, -11.924], [-1.281, 2.168, -11.914], [-2.53, 0.061, -11.906], [-5.037, -0.009, -10.555], [-6.283, 2.181, -10.549], [-3.763, 2.185, -10.531], [-2.518, 0.007, -10.538], [-1.267, 2.177, -10.52], [-3.773, 0.726, -10.024], [-5.027, -1.458, -10.024], [-6.289, 0.727, -10.028], [-1.255, 0.722, -10.02], [-2.514, 2.913, -10.01], [-3.77, 0.728, -8.478], [-1.245, 0.727, -8.483], [-5.024, -1.449, -8.478], [-6.281, 0.729, -8.478], [-2.506, 2.908, -8.477], [-2.503, 1.454, -7.965], [-3.762, -0.728, -7.962], [-1.246, 3.636, -7.963], [-5.022, 1.458, -7.966], [-6.285, -0.727, -7.964], [-1.252, 3.638, -6.42], [-2.511, 1.452, -6.424], [-3.774, -0.725, -6.422], [-6.289, -0.729, -6.425], [-5.026, 1.456, -6.425], [-3.768, 2.18, -5.908], [-2.514, 0.001, -5.905], [-5.032, 0.002, -5.912], [-1.251, 2.181, -5.909], [-6.282, 2.18, -5.906], [-5.04, -0.002, -4.371], [-3.777, 2.182, -4.366], [-2.518, -0.002, -4.365], [-6.298, -2.178, -4.366], [-1.26, 2.178, -4.366], [-5.036, -1.454, -3.852], [-2.516, 2.906, -3.853], [-3.78, 0.725, -3.856], [-0.0, 2.909, -3.854], [-1.26, 0.725, -3.852], [-5.036, -1.454, -2.313], [-2.518, 2.907, -2.313], [-3.777, 0.727, -2.313], [0.0, 2.907, -2.313], [-1.259, 0.727, -2.313], [-3.777, -0.727, -1.799], [-1.259, 3.634, -1.799], [-2.518, 1.454, -1.799], [-5.036, 1.454, -1.799], [0.0, 1.454, -1.799], [-3.777, -0.727, -0.257], [-1.259, 3.634, -0.257], [-2.518, 1.454, -0.257], [-5.036, 1.454, -0.257], [0.0, 1.454, -0.257], [-2.518, 0.0, 0.257], [0.0, 4.361, 0.257], [-1.259, 2.18, 0.257], [-3.777, 2.18, 0.257], [-5.036, 0.0, 0.257], [-2.518, 0.0, 1.799], [0.0, 4.361, 1.799], [-1.259, 2.18, 1.799], [-3.777, 2.18, 1.799], [-5.036, 0.0, 1.799], [-1.259, 0.727, 2.313], [-5.036, -1.454, 2.313], [0.0, 2.907, 2.313], [-2.518, 2.907, 2.313], [-3.777, 0.727, 2.313], [-1.262, 0.732, 3.857], [-5.033, -1.45, 3.85], [-0.001, 2.91, 3.852], [-2.518, 2.905, 3.854], [-3.784, 0.726, 3.852], [-5.037, 1.459, 4.366], [-3.776, -0.724, 4.368], [0.003, 1.456, 4.365], [-1.262, 3.634, 4.368], [-2.526, 1.452, 4.371], [-5.04, 1.458, 5.905], [-1.257, 3.628, 5.908], [-3.767, -0.721, 5.908], [-6.296, -0.726, 5.905], [-2.518, 1.454, 5.914], [-3.778, 2.186, 6.418], [-5.035, 0.002, 6.42], [-0.009, 4.362, 6.421], [-2.504, -0.002, 6.427], [-1.259, 2.176, 6.43], [-3.77, 2.183, 7.955], [-5.026, 0.006, 7.958], [-6.302, 2.184, 7.952], [-2.504, -0.003, 7.968], [-1.259, 2.183, 7.982], [-5.047, -1.456, 8.453], [-3.749, 0.731, 8.46], [-6.286, 0.738, 8.482], [-2.523, 2.902, 8.504], [-1.255, 0.73, 8.512], [-5.096, -1.448, 9.829], [-3.688, 0.724, 9.829], [-6.272, 0.777, 9.868], [-2.56, 2.847, 9.902], [-1.236, 0.729, 9.921], [-6.301, -0.482, 11.184], [-2.388, -0.203, 11.22], [-4.258, 1.896, 11.23], [-4.346, -0.304, 11.645], [-2.201, -0.311, 13.448], [-0.151, 1.884, 13.454], [-4.322, 1.88, 13.518], [-4.325, -0.296, 13.605], [-2.215, 1.882, 13.616], [-0.132, 4.057, 13.622], [-4.321, 1.882, 15.724], [-2.221, -0.298, 15.745], [-0.128, 1.878, 15.738], [-2.218, 1.88, 15.697], [-0.131, 4.061, 15.698], [-4.323, -0.3, 15.735], [-4.308, -0.296, 17.893], [-2.242, 1.885, 17.896], [-0.121, 4.061, 17.888], [-2.23, -0.303, 17.891], [-0.125, 1.883, 17.903], [-4.317, 1.882, 17.884], [-4.336, 1.881, 20.082], [-2.194, -0.3, 20.078], [-0.135, 1.889, 19.95], [-2.197, 1.883, 20.089], [-0.128, 4.063, 20.089], [-4.345, -0.291, 20.114]]}}], "run_times": ["structure search with the learned potential PET-MAD, 3 runs (121 to 249 atoms): 758 to 1,314 s each on 16 vCPUs (AMD EPYC).", "r²SCAN relaxation in our DFT code (150 atoms): 400 s on 16 vCPUs (Intel Xeon).", "r²SCAN single point in our DFT code (150 atoms): 602 s on 16 vCPUs (Intel Xeon)."]}